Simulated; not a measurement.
{"material": "amorphous SiO₂/largely crystalline HfO₂ with an oxide layer of 75% C and 25% Lu", "family": "dipole layers between amorphous silica and largely crystalline hafnia", "design": {"dopant": "Lu", "codopant": "C", "share": 75}, "added_cations_1e14_per_cm2": {"C": 5.44, "Lu": 1.81}, "method": "Learned potentials made this structure. NEP89 quenched the two films, and PET-MAD relaxed them, and then, with every mass set to 25 u, melted the middle of the stack at 5000 K, held it at 3200 K for 4.5 ps, cooled it to 1400 K in 9 ps and then to 100 K, and relaxed it. r²SCAN at 500 eV (PAW, Γ point, dipole correction) then relaxed it for up to 12 steps, towards 0.12 eV/Å. Atoms tagged 0 stayed where the potentials put them, and those tagged 2 moved as one body. The undoped stacks' and crystalline oxides' values were calculated beforehand in the DFT code, with the same PAW files. A threshold shift is the vacuum step of a blank, which is the same stack with a layer of HfO₂, less this stack's. In trials with C alone, no chain of bonds joined the silica to the hafnia in 12 of 16 cells. The shift of such a cell is that of two separate faces with the oxide between them, and not of a bonded gate stack. About half of the carbon was free CO₂.", "check_against_measurements": "This method missed its check: for six elements, differences between mean shifts were 0.32 V off, where 0.25 was allowed and predicting no change gives 0.44. That supports a large change's direction, and not its size. The other quantities are unchecked. No measured shift was compared for C. No measured shift was compared for Lu.", "limits": "There is no silicon channel, gate metal or fixed charge, and the layer was put at the interface by hand. The potentials have no explicit long-range electrostatics. PET-MAD's energies favour large dipoles more than r²SCAN's do, so it probably exaggerates differences between layers. The slab's free faces can set its gap. The melt's height is fixed by an assumed volume for each oxide, which the added thickness mostly repeats.", "note": "This is one small glass. Its step scatters from glass to glass by 0.6 to 1.2 V, depending on the layer, so only the mean of many is a prediction. A state's shares are as the DFT code divides it among the atoms, and another division would give other shares.", "zero_of_the_shifts": "The blank only adds HfO₂ to HfO₂, which should shift nothing, yet its vacuum step lies 0.26 ± 0.05 V from that of the stack with no layer, for an unknown cause. So the zero of these shifts is unsure by about that much, and those from the blank were mostly more negative than the measured ones.", "threshold_shift_of_all_cells_V": {"mean": -0.466, "standard_error": 0.112, "cells": 119, "mean_from_the_stack_with_no_layer": -0.196}, "r2SCAN": {"vacuum_step_hafnia_less_silica_eV": -0.612, "slab_gap_eV": 3.949, "highest_filled_state_shares": {"O": 0.95, "Si": 0.0, "Hf": 0.05, "C": 0.0, "Lu": 0.0}, "lowest_empty_state_shares": {"O": 0.57, "Si": 0.42, "Hf": 0.0, "C": 0.01, "Lu": 0.01}, "threshold_shift_V": -0.618, "largest_force_left_eV_per_angstrom": 0.899, "dopants": {"C": {"effective_coordination_number": 2.61, "oxygen_bond_angstrom": 1.242, "share_of_its_oxygens_on_Si": 0.19, "share_of_its_oxygens_on_Hf": 0.44}, "Lu": {"effective_coordination_number": 4.78, "oxygen_bond_angstrom": 2.187, "share_of_its_oxygens_on_Si": 0.45, "share_of_its_oxygens_on_Hf": 0.36}}, "Si_O_Si_bridges": 43, "oxygens_on_one_Si": 9, "O_O_bonds": 0}, "structure_from_the_learned_potentials": {"cell_angstrom": [10.5, 10.5, 30.0], "elements": "O Si O O Si Si O O O O O Si O Si O Si O O Si O O O O Si Si O Si O Si O Si O O O Si Si O O Si O O O Si O Si O Si Si Si O O O Si Si O O O Si O O O O O O O Si O O O O O O O O O Hf Hf O O O O O O O O Hf O O O O O O O Hf O O O O O O Hf Hf O O O O Hf O Hf Hf O O O Hf Hf O O O O Hf O O O Hf O Hf O O O Hf Hf Hf O Hf O Hf O Hf Hf Hf Hf O O Hf O C C O O O O O C C O C Lu O O O Lu O O O O C O", "tags": "10000011001001100010110110111100101010111001000100110000111000100000101021221112222212211222121221111221111112211112122111212222222222111122111111111111111111111111111", "positions_angstrom": [[8.034, 7.773, 11.489], [5.124, 1.172, 6.224], [5.323, 3.706, 8.562], [8.865, 1.651, 5.927], [7.66, 2.62, 6.446], [10.136, 1.412, 6.897], [7.659, 10.233, 12.027], [3.796, 0.458, 10.281], [8.237, 4.099, 6.193], [4.528, 6.225, 8.568], [9.777, 1.912, 12.644], [8.641, 9.618, 8.054], [7.549, 8.554, 5.202], [4.667, 1.39, 11.23], [3.637, 2.568, 11.681], [0.167, 6.698, 8.588], [8.772, 8.165, 7.352], [3.753, 8.69, 9.029], [2.878, 9.956, 9.452], [9.89, 0.076, 7.775], [9.328, 3.832, 10.129], [6.869, 1.073, 15.544], [0.75, 8.021, 7.792], [1.532, 9.284, 14.946], [1.183, 8.755, 11.922], [2.434, 0.303, 8.087], [6.421, 7.41, 11.265], [1.932, 4.522, 12.15], [2.561, 3.579, 11.037], [3.261, 4.458, 9.918], [5.025, 7.752, 8.612], [9.002, 6.321, 5.383], [5.948, 1.881, 10.323], [10.246, 2.674, 7.925], [8.676, 9.243, 11.228], [6.013, 2.256, 8.759], [1.521, 5.693, 14.383], [3.163, 4.462, 7.164], [0.004, 3.155, 9.42], [10.003, 5.449, 12.632], [5.652, 8.456, 12.263], [3.552, 1.296, 5.843], [1.809, 5.321, 6.862], [5.23, 0.598, 12.512], [9.44, 5.14, 6.412], [1.423, 5.681, 8.415], [2.34, 0.419, 6.478], [1.037, 5.742, 12.749], [8.935, 7.883, 5.743], [7.305, 10.165, 7.329], [1.797, 9.393, 10.543], [8.578, 9.587, 9.654], [4.047, 4.688, 8.556], [1.264, 8.144, 6.242], [5.156, 1.198, 7.862], [0.493, 4.634, 6.142], [6.145, 7.939, 9.739], [6.258, 9.878, 12.798], [10.132, 9.224, 11.866], [9.471, 5.82, 7.889], [0.996, 1.225, 6.072], [10.416, 8.448, 5.339], [0.287, 8.421, 15.595], [2.024, 6.709, 5.996], [6.22, 2.295, 5.734], [6.49, 9.203, 6.281], [7.465, 2.416, 8.05], [5.609, 8.139, 7.136], [10.125, 6.907, 10.046], [2.268, 9.375, 5.955], [1.355, 2.783, 10.162], [5.518, 10.246, 5.546], [4.469, 5.1, 24.748], [5.728, 0.035, 19.133], [6.953, 10.349, 22.98], [8.428, 3.349, 24.367], [9.771, 6.836, 17.106], [5.158, 8.57, 20.867], [3.064, 5.013, 21.038], [1.703, 3.346, 22.982], [4.471, 8.598, 24.745], [6.95, 3.35, 22.985], [9.676, 3.358, 22.78], [4.471, 1.599, 24.745], [0.365, 5.116, 21.157], [5.838, 5.1, 23.275], [4.428, 10.351, 22.788], [8.259, 1.888, 20.571], [6.548, 9.671, 14.383], [1.703, 6.846, 22.984], [2.029, 1.594, 24.795], [9.723, 1.601, 24.734], [0.67, 0.239, 18.479], [0.59, 5.096, 23.267], [2.365, 8.571, 17.512], [7.283, 8.6, 24.796], [2.028, 5.094, 24.797], [0.533, 1.753, 21.13], [2.623, 9.976, 19.959], [5.651, 1.702, 21.099], [1.654, 1.712, 19.489], [0.593, 8.595, 23.264], [4.425, 6.851, 22.789], [5.633, 5.173, 21.113], [9.87, 8.64, 17.999], [9.621, 1.901, 16.624], [6.915, 5.369, 19.148], [0.387, 3.365, 19.13], [4.371, 0.027, 20.698], [0.593, 1.595, 23.264], [7.284, 1.598, 24.795], [5.264, 6.555, 18.958], [8.413, 4.898, 20.383], [10.088, 10.272, 16.737], [4.33, 3.445, 20.608], [2.029, 8.597, 24.795], [4.569, 8.651, 17.137], [6.952, 6.849, 22.985], [1.706, 10.346, 22.978], [4.201, 6.704, 20.696], [7.689, 7.385, 19.919], [3.155, 1.27, 17.52], [9.722, 5.101, 24.741], [1.64, 5.081, 19.556], [9.723, 8.598, 24.736], [8.429, 6.847, 24.368], [4.423, 3.354, 22.79], [9.676, 6.85, 22.779], [7.281, 5.099, 24.798], [3.174, 3.345, 24.374], [8.43, 10.347, 24.365], [5.84, 1.598, 23.273], [9.679, 10.35, 22.779], [3.176, 10.345, 24.371], [0.23, 8.352, 20.954], [9.628, 3.241, 20.713], [8.338, 9.87, 15.661], [9.43, 6.78, 20.674], [3.175, 6.845, 24.374], [5.841, 8.599, 23.273], [1.215, 8.769, 19.231], [2.476, 7.04, 19.673], [5.838, 3.523, 19.125], [6.855, 1.747, 19.303], [9.95, 5.757, 15.283], [7.265, 10.471, 15.234], [3.376, 8.673, 16.749], [7.945, 3.333, 12.609], [3.185, 2.684, 15.684], [8.314, 0.775, 17.993], [1.166, 0.228, 15.575], [1.501, 7.162, 12.105], [0.716, 5.718, 15.407], [8.863, 2.622, 12.639], [0.028, 6.376, 18.938], [8.688, 1.929, 17.461], [8.7, 5.64, 11.1], [7.955, 6.166, 17.583], [3.216, 1.734, 20.795], [6.514, 5.844, 11.378], [6.165, 8.468, 18.751], [8.069, 2.955, 17.91], [1.189, 5.818, 16.598], [1.73, 9.362, 13.333], [2.882, 3.509, 19.063], [3.165, 1.975, 16.586], [3.091, 8.814, 15.452]]}, "structure_after_r2SCAN": {"cell_angstrom": [10.5, 10.5, 30.0], "elements": "O Si O O Si Si O O O O O Si O Si O Si O O Si O O O O Si Si O Si O Si O Si O O O Si Si O O Si O O O Si O Si O Si Si Si O O O Si Si O O O Si O O O O O O O Si O O O O O O O O O Hf Hf O O O O O O O O Hf O O O O O O O Hf O O O O O O Hf Hf O O O O Hf O Hf Hf O O O Hf Hf O O O O Hf O O O Hf O Hf O O O Hf Hf Hf O Hf O Hf O Hf Hf Hf Hf O O Hf O C C O O O O O C C O C Lu O O O Lu O O O O C O", "tags": "10000011001001100010110110111100101010111001000100110000111000100000101021221112222212211222121221111221111112211112122111212222222222111122111111111111111111111111111", "positions_angstrom": [[8.037, 7.838, 11.515], [5.124, 1.172, 6.224], [5.323, 3.706, 8.562], [8.865, 1.651, 5.927], [7.66, 2.62, 6.446], [10.136, 1.412, 6.897], [7.613, 10.351, 11.891], [3.735, 0.433, 10.34], [8.237, 4.099, 6.193], [4.528, 6.225, 8.568], [9.515, 2.001, 12.891], [8.641, 9.618, 8.054], [7.549, 8.554, 5.202], [4.604, 1.416, 11.244], [3.579, 2.6, 11.693], [0.167, 6.698, 8.588], [8.772, 8.165, 7.352], [3.753, 8.69, 9.029], [2.869, 9.961, 9.414], [9.89, 0.076, 7.775], [9.255, 3.88, 10.102], [7.24, 1.427, 14.749], [0.75, 8.021, 7.792], [1.826, 10.442, 14.379], [1.17, 8.977, 11.784], [2.434, 0.303, 8.087], [6.42, 7.472, 11.293], [2.074, 4.759, 12.177], [2.546, 3.685, 11.088], [3.258, 4.458, 9.904], [5.025, 7.752, 8.612], [9.002, 6.321, 5.383], [5.888, 1.887, 10.323], [10.246, 2.674, 7.925], [8.657, 9.308, 11.214], [6.013, 2.256, 8.759], [1.613, 6.041, 14.407], [3.163, 4.462, 7.164], [-0.046, 3.208, 9.424], [10.126, 5.511, 12.648], [5.668, 8.541, 12.283], [3.552, 1.296, 5.843], [1.809, 5.321, 6.862], [5.199, 0.662, 12.541], [9.44, 5.14, 6.412], [1.423, 5.681, 8.415], [2.34, 0.419, 6.478], [1.129, 5.956, 12.773], [8.935, 7.883, 5.743], [7.305, 10.165, 7.329], [1.626, 9.407, 10.287], [8.583, 9.582, 9.638], [4.047, 4.688, 8.556], [1.264, 8.144, 6.242], [5.156, 1.198, 7.862], [0.493, 4.634, 6.142], [6.135, 7.953, 9.752], [6.277, 9.978, 12.754], [10.098, 9.366, 11.88], [9.471, 5.82, 7.889], [0.996, 1.225, 6.072], [10.416, 8.448, 5.339], [0.645, 9.659, 15.159], [2.024, 6.709, 5.996], [6.22, 2.295, 5.734], [6.49, 9.203, 6.281], [7.465, 2.416, 8.05], [5.609, 8.139, 7.136], [10.138, 6.883, 10.058], [2.268, 9.375, 5.955], [1.277, 2.926, 10.258], [5.518, 10.246, 5.546], [4.738, 6.775, 24.112], [5.955, 1.661, 18.481], [7.222, 12.024, 22.344], [8.697, 5.025, 23.731], [9.888, 8.453, 16.561], [5.397, 10.254, 20.292], [3.327, 6.683, 20.287], [1.972, 5.021, 22.345], [4.74, 10.273, 24.108], [7.219, 5.026, 22.348], [9.944, 5.033, 22.144], [4.74, 3.274, 24.108], [0.664, 6.769, 20.504], [6.107, 6.775, 22.638], [4.697, 12.026, 22.151], [8.577, 3.601, 19.692], [6.847, 9.772, 14.29], [1.972, 8.521, 22.347], [2.298, 3.269, 24.158], [9.992, 3.277, 24.097], [1.001, 1.968, 17.653], [0.858, 6.772, 22.63], [2.733, 10.386, 16.935], [7.552, 10.276, 24.159], [2.297, 6.769, 24.16], [0.802, 3.427, 20.478], [2.831, 11.742, 19.341], [5.944, 3.35, 20.432], [1.933, 3.367, 18.854], [0.862, 10.27, 22.628], [4.693, 8.527, 22.153], [5.881, 6.86, 20.484], [10.264, 10.276, 17.509], [9.567, 3.144, 15.609], [7.113, 7.028, 18.629], [0.619, 5.023, 18.459], [4.633, 1.694, 20.07], [0.862, 3.271, 22.627], [7.552, 3.274, 24.158], [5.522, 8.281, 18.36], [8.672, 6.578, 19.802], [10.425, 11.752, 16.124], [4.58, 5.101, 19.957], [2.298, 10.273, 24.159], [4.924, 10.254, 16.505], [7.221, 8.524, 22.349], [1.974, 12.022, 22.342], [4.441, 8.4, 20.059], [7.957, 9.095, 19.359], [3.632, 2.834, 16.755], [9.99, 6.777, 24.104], [1.866, 6.727, 18.81], [9.992, 10.273, 24.099], [8.698, 8.523, 23.732], [4.692, 5.03, 22.153], [9.945, 8.526, 22.143], [7.55, 6.774, 24.162], [3.443, 5.02, 23.737], [8.698, 12.023, 23.729], [6.109, 3.274, 22.637], [9.948, 12.025, 22.143], [3.444, 12.021, 23.735], [0.541, 10.023, 20.371], [9.919, 4.938, 20.077], [8.536, 10.33, 15.633], [9.686, 8.461, 20.076], [3.444, 8.52, 23.737], [6.11, 10.275, 22.636], [1.516, 10.405, 18.651], [2.719, 8.729, 19.0], [6.124, 5.186, 18.492], [7.079, 3.36, 18.575], [10.19, 7.121, 14.927], [7.55, 10.759, 14.883], [3.727, 10.253, 16.155], [7.907, 3.664, 12.675], [3.866, 3.942, 14.724], [8.508, 2.167, 17.275], [1.388, 1.458, 14.724], [1.503, 7.435, 12.186], [0.865, 6.708, 15.253], [8.707, 2.825, 12.808], [0.211, 8.035, 18.372], [8.667, 3.23, 16.501], [8.701, 5.667, 11.198], [8.09, 7.76, 17.041], [3.491, 3.416, 20.191], [6.503, 5.913, 11.454], [6.539, 10.134, 18.073], [7.932, 4.239, 16.753], [1.31, 7.01, 16.399], [1.942, 9.983, 12.831], [3.135, 5.103, 18.394], [3.74, 3.393, 15.732], [3.418, 10.128, 14.866]]}, "run_times": ["melt and quench of 2 cells with the learned potential PET-MAD, 64 runs (167 atoms): 2,391 to 5,762 s each on 4 vCPUs (AMD EPYC, Intel Xeon).", "r²SCAN relaxation, 122 runs (167 atoms): 195 to 1,183 s each on 16 vCPUs (AMD EPYC, Intel Xeon).", "HSE06 single point, 4 runs (167 atoms): 502 to 599 s each on 16 vCPUs (AMD EPYC).", "r²SCAN relaxation (167 atoms): 534 s on 16 vCPUs (AMD EPYC)."]}